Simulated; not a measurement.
{"formula": "Co3O4", "space_group": "Fd-3m", "property": "the electronic and static permittivities, Born charges and optical vibrations at Γ", "method": {"name": "the dielectric response, starting from the crystal as relaxed in HSE06", "program": "our DFT code", "run_in": "HSE06", "as_run": ["Our DFT code calculated the response to a field and the vibrations at Γ by perturbation theory in HSE06, for the relaxed crystal, in its magnetic order and averaged over that order's domains. The force constants come from a coarser k-mesh than usual, on which soft polar vibrations come out too soft."], "by_quantity": ["birefringence: HSE06, of the electrons alone, at long wavelengths; in size", "refractive index: HSE06, of the electrons alone, at long wavelengths"], "in_general": "Perturbation theory gives the electronic permittivity and, except in most magnets, the Born charges. Where it can't take the ground state's functional, another stands in. Harmonic vibrations give the ions' part. Against measurements, r²SCAN's electronic permittivity was typically 5% off (HSE06's 2%), at worst 31% high or 66% low, and the top frequency 3%. Across 120 crystals, r²SCAN's static permittivity was typically 4% off below 20, and 21% above. Our DFT code gives the electrons' response and force constants. A repeat uses VASP. Our own scripts take slopes where runs give only forces or Berry phases, impose symmetry and sum rules, find the modes, and apply Gonze and Lee's formulas."}, "caution": "Some of these results are doubtful; see the notes after them.", "structure": {"origin_choice": 2, "cell": {"a": 8.055}, "sites": [["Co", "8a", 0.125, 0.125, 0.125], ["Co", "16d", 0.5, 0.5, 0.5], ["O", "32e", 0.2645, 0.2645, 0.2645]], "relaxed_in": "HSE06", "starting_structure": "a measured one from the Crystallography Open Database"}, "values": {"electronic_permittivity": 5.82, "static_permittivity": 9.0, "refractive_index": 2.412, "birefringence": 0, "lowest_optical_vibration_at_Γ_in_cm⁻¹": 206, "highest_vibration_at_Γ_without_the_longitudinal_shift_in_cm⁻¹": 740, "highest_vibration_at_Γ_with_the_longitudinal_shift_in_cm⁻¹": 745}, "notes_on_the_results": {"notes": ["Our DFT code calculated the response to a field and the vibrations at Γ by perturbation theory in HSE06, for the relaxed crystal, in its magnetic order and averaged over that order's domains. The force constants come from a coarser k-mesh than usual, on which soft polar vibrations come out too soft.", "Electronic permittivity ε∞, with the ions held: 5.82. Well below the gap and above the vibrations, the mean gives a refractive index of 2.412.", "Born charges in e, as means over directions: Co1 +2.33, Co2 +2.59 (principal values +1.94, +1.94 and +3.88), O −1.88.", "Static permittivity, with the ions free and the cell held: 9.04. Of the 3.22 that the ions add to the mean, 1.81 comes from the vibration at 574 cm⁻¹ (kinetic energy 72% O and 28% Co), 0.63 from that at 228 cm⁻¹ (89% Co and 11% O) and 0.55 from that at 684 cm⁻¹ (84% O and 16% Co). The polar vibrations' mean frequency, weighted by what each adds and taken over inverse squares, is 400 cm⁻¹.", "Optical vibrations at Γ, without the longitudinal shift, in cm⁻¹: 206 (×3), 228* (×3), 254 (×3), 379 (×2), 408* (×3), 484 (×3), 492, 521 (×2), 539 (×2), 540 (×3), 556 (×3), 574* (×3), 652 (×3), 684* (×3), 711, 740. Those marked * are infrared-active. The lowest one's kinetic energy is 93% Co, and the highest one's 100% O. With the field that a long polar wave brings, the highest frequency in any direction is 745 cm⁻¹, and that vibration's kinetic energy is 76% O and 24% Co."]}, "run_times": {"this_calculation": ["Our DFT code, HSE06 DFPT Γ-point phonons with their ground state (28 atoms, 16 k-points, spin-polarised): 62 min on 32 vCPUs (AMD EPYC).", "Our DFT code, HSE06 single point (28 atoms, 32 k-points, spin-polarised): 12 min on 16 vCPUs (Intel Xeon).", "Our DFT code, HSE06 DFPT permittivity and Born charges with their ground state (28 atoms, 32 k-points, spin-polarised): 23 min on 32 vCPUs (Intel Xeon).", "Together these used 48 vCPU-hours."]}}